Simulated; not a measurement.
{"formula": "Cs2AgVS4", "space_group": "Fddd", "property": "the band gap in LAK, TASK, mTASK or HLE17, semilocal stand-ins for a hybrid", "method": {"name": "a meta-GGA made for gaps, starting from the crystal as relaxed in r²SCAN+rVV10", "program": "VASP 6.6.1", "settings": {"functional": "HLE17"}, "run_in": "HLE17", "in_general": "Each meta-GGA is self-consistent on the ground state's structure and magnetic order, without spin–orbit coupling. In our tests against measured gaps, mean errors for s–p semiconductors and wide-gap insulators were: TASK +0.1 and −0.5 eV, mTASK +0.4 and +0.5, LAK −0.2 and −2.4, HLE17 −0.3 and −1.7, and r²SCAN −0.6 and −2.5. All were low for oxides with empty d shells, and TASK averaged −0.7 in oxides and fluorides. VASP gives the levels, and our own scripts find the band edges. Any check in GPAW calls Libxc through a wrapper of our own for LAK and HLE17, and makes some of its PAW files afresh.", "caveats": ["HLE17's authors scaled its exchange and correlation empirically, partly to match semiconductors' measured band gaps, and this crystal may have been among those used."]}, "structure": {"origin_choice": 2, "cell": {"a": 5.812, "b": 13.916, "c": 23.981}, "sites": [["Cs", "16g", 0.125, 0.125, 0.4448], ["Ag", "8a", 0.125, 0.125, 0.125], ["V", "8b", 0.125, 0.125, 0.625], ["S", "32h", 0.0799, 0.2823, 0.9283]], "relaxed_in": "r²SCAN+rVV10", "starting_structure": "a measured one from the Crystallography Open Database"}, "values": {"band_gap_in_HLE17_in_eV": 1.5, "excess_of_the_least_direct_gap_over_the_band_gap_in_HLE17_in_eV": 0.19}, "notes_on_the_results": {"notes": ["Band gap in HLE17, by VASP, on the structure that r²SCAN+rVV10 gave: 1.50 eV, indirect, from a point near k = (0.52, 0, 0.05) to Γ. The least direct gap is 1.70 eV, at a point near k = (0.5, 0, 0.05). Here k is in the reciprocal axes of the conventional cell.", "Band gap in r²SCAN+rVV10 itself, by our DFT code in the ground state: 1.61 eV, indirect, from a point near k = (0.52, 0, 0.05) to Γ."]}, "run_times": {"this_calculation": ["VASP, HLE17 ground state and band-edge search (16 atoms, 20 k-points): 21 min on 16 vCPUs (AMD EPYC)."]}}